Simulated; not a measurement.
{"formula": "Cu3VS4", "space_group": "P-43m", "property": "relaxed structure and ground state", "method": {"name": "PBE+U (U = 2.4 eV on V)", "program": "dft", "in_general": "The crystal is relaxed with density functional theory in a plane-wave PAW code, using PBE+U, with spin. That is PBE, a GGA functional, with Dudarev's U of 2.4 eV on V, 2.8 eV on Cr, 3.9 eV on Mn, 3.5 eV on Fe, 3.32 eV on Co, 6.2 eV on Ni, 4.38 eV on Mo and 6.2 eV on W. DFT starts from a learned potential's guess (PET-MAD or PET-OMat) where that lies near the starting structure, and from the starting structure too where the guess goes far. A few collinear magnetic orders are tried wherever a moment survives, and the relaxation keeps the starting symmetry unless such an order, or an order of the orbitals, lowers it. All this is at 0 K, for perfectly ordered crystals, without zero-point energy, spin–orbit coupling or long-range dispersion forces. Each U acts on the metal's d orbitals, made orthogonal to its neighbours' orbitals. The values are those that Wang et al. use (2021, Sci. Rep. 11, 15496), but we refitted V's, Cr's and Fe's to measured enthalpies, since theirs act on other orbitals and are too strong on these. With a U the d electrons can settle in several states. So where a magnetic ion's electrons have a choice of orbitals, or a magnet has little or no gap, the DFT code searches for the lowest state within the cell. Where its orbitals have less symmetry than the crystal, the atoms are free to follow."}, "structure": {"cell": {"a": 5.445}, "sites": [["Cu", "3c", 0, 0.5, 0.5], ["V", "1b", 0.5, 0.5, 0.5], ["S", "4e", 0.265, 0.265, 0.265]], "relaxed_in": "PBE+U (U = 2.4 eV on V)", "starting_structure": "a measured one from the Crystallography Open Database", "before_relaxation": {"space_group": "P-43m", "cell": {"a": 5.391}, "sites": [["Cu", "3c", 0, 0.5, 0.5], ["V", "1b", 0.5, 0.5, 0.5], ["S", "4e", 0.2628, 0.2628, 0.2628]]}}, "values": {"volume_Å3_per_atom": 20.18, "density_g_per_cm3": 3.8, "band_gap_eV": 1.13, "least_direct_gap_eV": 1.43, "magnetic_order": "none"}, "measured": ["Measured at an unlisted temperature: a = 5.391 Å (Trojer, American Mineralogist 51, 890, 1966; COD 9000142). The relaxed volume is 3.0% larger. In the measured cell, the relaxed fractional coordinates put every atom within 0.03 Å of its measured place."], "notes_on_the_results": {"notes": ["Relaxed Cu₃VS₄: space group P-43m, 8 atoms in the primitive cell, 20.18 Å³ per atom, 3.80 g/cm³", "Neighbours: Cu has 4 S at 2.31 Å and 2 V at 2.72 Å [CuS₄ tetrahedron, angles 103 to 113°]. V has 4 S at 2.22 Å and 6 Cu at 2.72 Å [VS₄ tetrahedron]. S has 1 V at 2.22 Å and 3 Cu at 2.31 Å. The shortest Cu–Cu distance is 3.85 Å.", "Formation energy: not given, since in PBE+U it is measured from an energy of V fitted to oxides and halides, which may not hold here. In our tests in r²SCAN+U such fitted energies put FeS₂, MoS₂, VN, WC and NiAl 0.3 to 0.6 eV per atom above their measured enthalpies.", "Energy above competing phases: not given, for the same reason.", "Magnetism: no moments survive from a start with parallel spins.", "Occupations of the d shells' natural orbitals, out of 1 for each spin, with U = 2.4 eV on V: V, 0.44 × 3, 0.32 × 2 in both spins.", "Band gap (PBE+U): 1.13 eV, indirect, from R to X. The least direct gap is 1.43 eV, at a point near k = (0.5, 0.5, 0.16). Here k is in the reciprocal axes of the conventional cell."], "on_the_method": {"caveats": ["Formation energy: not given, since in PBE+U it is measured from an energy of V fitted to oxides and halides, which may not hold here. In our tests in r²SCAN+U such fitted energies put FeS₂, MoS₂, VN, WC and NiAl 0.3 to 0.6 eV per atom above their measured enthalpies."]}}, "run_times": {"this_calculation": ["PBE+U single point, 2 runs (8 atoms): 6 s (54 k-points, spin-polarised) and 7 s (256 k-points) on 4 vCPUs (AMD EPYC).", "PBE+U relaxation (8 atoms, 54 k-points, 5 steps): 25 s on 4 vCPUs (AMD EPYC).", "PBE+U single point with band energies, 3 runs (8 atoms, 256 k-points): from 9 s (bands at 36 k-points) to 13 s (bands at 27 k-points) on 4 vCPUs (AMD EPYC), summing to 34 s.", "Together these used 4.8 vCPU-minutes."]}}